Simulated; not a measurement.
{"formula": "GaHfTa2N2", "space_group": "P6_3/mmc", "property": "orbital make-up of the electronic states", "method": {"name": "r²SCAN, with Löwdin's projections of the states", "program": "our DFT code", "known_error": "In our tests on 61 crystals, our DFT code and VASP agreed within 0.05 eV on a centre and 1 point on a share nine times in ten, but another choice of orbitals often changes a share by 10 to 60% of itself, and typically moves a centre by 0.1 eV, or by 0.3 for an early metal's d and 0.7 for a metal's p."}, "notes": ["Our DFT code projects the states on free atoms' orbitals, made orthogonal by Löwdin's method, and our own script averages over energy, so counts and shares are approximate.", "A shell's centre is the mean energy of the middle 80% of its filled states, over all its element's atoms, and its marks are the means around their 10% and 90% points. Its count includes its share of the bonds, so a formally empty shell has one too.", "What a shell has below the lowest energy that is counted, as in the 2s bands of N, O and F, is left out, so its count can be short.", "Energies are from the Fermi level, and states are counted down to −12 eV, or −17 for Ga 4s. A shell may have gaps between its marks, so its centre is a mean and needn't be a level. Weight in a distant band can pull a mark far out, and the centre too.", "Densities of states are of both spins, and are converged to about 5%, except beside narrow peaks and in dips. Those at the Fermi level are averaged over about 0.1 eV, so beside a steep edge they take in its tail.", "The rest of the states lies in shells that aren't named, such as most elements' outer s, or in no orbital, as between the atoms. Most metals' empty p shells aren't projected on, so their neighbours' counts and shares take in part of that weight.", "These states are calculated without spin–orbit coupling, which would split Hf 5d and Ta 5d."], "structure": {"cell": {"a": 3.081, "c": 19.124}, "sites": [["Ga", "2b", 0, 0, 0.25], ["Hf", "2a", 0, 0, 0], ["Ta", "4f", "1/3", "2/3", 0.1365], ["N", "4f", "1/3", "2/3", 0.5684]], "relaxed_in": "r²SCAN", "starting_structure": "a calculated one, made by putting other elements into a structure from the Materials Project or the Crystallography Open Database and relaxing it with the learned potential PET-OMat"}, "values": {"filled_shells": {"Ga 4s": {"electrons_per_atom": 1.1, "centre_eV": -7.19, "lower_mark_eV": -10.0, "upper_mark_eV": -3.8}, "Ga 4p": {"electrons_per_atom": 2.2, "centre_eV": -3.95, "lower_mark_eV": -8.3, "upper_mark_eV": -1.9}, "Hf 5d": {"electrons_per_atom": 2.4, "centre_eV": -5.62, "lower_mark_eV": -8.5, "upper_mark_eV": -1.3}, "Ta 5d": {"electrons_per_atom": 3.7, "centre_eV": -3.51, "lower_mark_eV": -7.4, "upper_mark_eV": -0.8}, "N 2p": {"electrons_per_atom": 4.1, "centre_eV": -6.76, "lower_mark_eV": -8.4, "upper_mark_eV": -4.4}}, "states_at_the_fermi_level_per_eV_per_atom": 0.4, "mean_states_per_eV_per_atom_in_ranges_from_the_fermi_level": {"−1.5 to 0 eV": 0.21, "−0.3 to 0 eV": 0.38, "0 to 0.3 eV": 0.42, "0 to 1.5 eV": 0.5}, "shares_at_the_fermi_level_percent": {"Ta 5d": 62, "Hf 5d": 13, "N 2p": 11, "Ga 4p": 7, "Ga 4s": 2, "the rest": 4}, "states_at_the_fermi_level_per_eV_per_atom_of_its_element": {"Ga 4s": 0.059, "Ga 4p": 0.18, "Hf 5d": 0.32, "Ta 5d": 0.75, "N 2p": 0.13}}, "ground_state": {"method": "r²SCAN", "program": "our DFT code", "energy_above_hull_meV_per_atom": 120, "magnetic_order": "none"}, "notes_on_the_results": {"notes": ["Within 1.5 eV of the Fermi level the density of states, per eV and atom and averaged over about 0.1 eV, is highest (0.73) at the upper end of that range. Within 1.5 eV of the Fermi level it is lowest (0.077) at −0.70 eV."]}, "run_times": {"this_property": ["Our DFT code, r²SCAN single point with density of states (12 atoms, 507 k-points, 2,304-point k-mesh for the density of states): 18 s on 16 vCPUs (Intel Xeon)."]}}